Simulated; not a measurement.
{"formula": "AgZnRhF6", "space_group": "P-31c", "property": "lattice thermal conductivity", "of": {"temperature_K": 600}, "method": {"name": "the phonons' Boltzmann equation with three-phonon, four-phonon and isotope scattering, and wave-like tunnelling between branches, on forces from r²SCAN", "program": "The DFT code, phono3py 4.13 and FourPhonon 1.3, with our own scripts for the force constants", "known_error": "In our tests near 300 K, some in PBEsol, crystals that were too anharmonic for this method or had imaginary modes came out at 0.3 to 4 times the measured value."}, "notes": ["The crystal is taken as perfectly ordered, and any mixing of its elements on one kind of site, as in a solid solution, would usually lower the conductivity, and greatly if their masses differ widely.", "Wavevectors q are in the reciprocal axes of the conventional cell.", "The remaining notes are on the crystal's structure and ground state.", "r²SCAN puts Cu's and Ag's filled d levels too high, so such a compound's gap is typically 1 to 2 eV too narrow, and can close."], "caution": "Some of these results are doubtful; see the notes after them.", "values": {"conductivity_W_per_m_K": null}, "structure": {"cell": {"a": 5.325, "c": 10.291}, "sites": [["Ag", "2b", 0, 0, 0], ["Zn", "2c", "1/3", "2/3", 0.25], ["Rh", "2d", "2/3", "1/3", 0.25], ["F", "12i", 0.0075, 0.363, 0.6463]], "relaxed_in": "r²SCAN", "starting_structure": "a calculated one from the Alexandria database"}, "ground_state": {"method": "r²SCAN", "program": "dft", "energy_above_hull_meV_per_atom": 19, "magnetic_order": "none"}, "notes_on_the_results": {"notes": ["The conductivity isn't settled, since at 600 K the calculated widths of its phonons are on average 8.7% of their frequencies, and we trust this perturbation theory only up to 8%. Without four-phonon scattering, whose calculated rates are unsure once they are so high, the mean width would be 5.7%. The fitted force constants give no imaginary phonon.", "The solution itself came to 1.04 W/(m K), as a mean over directions. That and the figures below may be far off, and count as no values. In our tests, crystals that were too anharmonic mostly came out at 0.4 to 0.9 times their measured conductivities, but CuI at 4 times. The force constants were fitted to the forces in 78 randomly displaced supercells, with Born charges found by perturbation theory with r²SCAN.", "By direction, the solution came to 1.25 W/(m K) in the plane of a and b, and 0.61 along c.", "The heat capacity is 2.83 MJ/(m³ K). In displacements as large as classical thermal motion's, the cubic forces are 28% of the harmonic ones. The strongest bonds set that figure, which says little of a loosely held atom. Over all the modes, most of which carry little heat, the phonons' widths are on average 8.7% of their frequencies, and would be 5.7% without four-phonon scattering. Four-phonon collisions make 24% of the scattering of those that carry the heat.", "Half of the heat is carried by phonons below 43 cm⁻¹, and nine tenths below 156, in a spectrum that reaches 548 and whose widest gap runs from 405 to 471. Half is carried by free paths of over 3.3 nm, in modes that hold 1.5% of the heat capacity. Half is carried by phonons that are faster than 1.7 km/s, and half by those that live longer than 1.9 ps. These medians follow whichever modes still carry the heat, so more scattering can raise them. Those figures are of the mean over directions. In the worst one, half of the heat is carried by modes that hold 0.58% of the heat capacity, and the carriers' velocities have a median component that way of 1.2 km/s, and their lifetimes a median of 2.6 ps. In the best, those are 0.89%, 1.4 km/s and 1.8 ps.", "By frequency, in steps of 25 cm⁻¹ from zero, the shares of the heat are 18, 38, 24, 4, 4, 1, 2, 3, 1 and 0%, with 5% above 250. By branch, counted from the lowest at each wavevector, the first 6 carry 15, 19, 22, 9, 8 and 7%, and the other 48 together 20%.", "These are the 8 modes with the largest shares of the heat on this mesh of 405 wavevectors, each with its number of equivalent wavevectors, its frequency, speed and lifetime, and their joint share: branch 3 at q = (1/9, 0, 0), ×6, 35 cm⁻¹, 4.3 km/s, 6.2 ps, 8.2%; branch 3 at q = (1/9, 0, 1/5), ×12, 41 cm⁻¹, 3.9 km/s, 2.9 ps, 5.2%; branch 2 at q = (1/9, 0, 1/5), ×12, 19 cm⁻¹, 2.1 km/s, 8.7 ps, 4.4%; branch 1 at q = (1/9, 0, 1/5), ×12, 16 cm⁻¹, 1.6 km/s, 11 ps, 3.2%; branch 2 at q = (1/9, 0, 0), ×6, 17 cm⁻¹, 2.2 km/s, 7.9 ps, 2.8%; branch 1 at q = (1/9, 0, 0), ×6, 13 cm⁻¹, 1.5 km/s, 13 ps, 2.1%; branch 2 at q = (1/9, 1/9, 0), ×6, 27 cm⁻¹, 2.0 km/s, 8.4 ps, 1.8%; branch 5 at q = (1/9, 0, 2/5), ×12, 51 cm⁻¹, 3.1 km/s, 2.0 ps, 1.8%. The modes nearest Γ also stand for the longer waves that the mesh misses, so their shares, and those of the lowest frequencies, depend on the mesh. The four-phonon rates are sampled at random, so the lifetime and share of a mode that is scattered mostly that way can be far off.", "It would be 23% higher without four-phonon scattering, the same with one isotope of each element, and the same by relaxation times. Tunnelling between modes gives 39% of it, or 0.40 W/(m K), which is left out of the shares of the heat above. Our own correction for the longest sound waves, which phono3py's mesh samples poorly, gives 8% of the conductivity. In grains of 100 nm, whose walls scatter every phonon, it is 0.99 W/(m K), or 95% as much. That includes 0.40 W/(m K) of tunnelling, which was calculated again with the walls' scattering added to the modes' widths. Of the heat in those grains, tunnelling aside, half is carried below 46 cm⁻¹ and nine tenths below 169, and the lowest three branches carry 53%. With tunnelling, the conductivity within such a grain is 1.19 W/(m K) along a, 1.19 along b and 0.58 along c. Tunnelling isn't calculated again for the mean values without four-phonon scattering and with one isotope of each element, but is held at 0.40 W/(m K).", "By the fitted force constants, the lowest optical mode at Γ is 47 cm⁻¹, moving the atoms mostly perpendicular to c, with 41% of its kinetic energy on F, 37% on Rh and 23% on Zn; and the lowest mode of the waves that double the cell, at A, is 29 cm⁻¹, moving the atoms mostly perpendicular to c, with 32% of its kinetic energy on F, 28% on Rh, 22% on Ag and 18% on Zn. Under 40 cm⁻¹ the fit can be off by tens of cm⁻¹, and can hide a weak instability. A mode can be low because its atoms are heavy, so these shares needn't show which atom is held most loosely.", "At 600 K its phonons are strongly damped. Heat then also shifts their frequencies, which is left out, and can change the value by a third or more.", "A separate calculation of its harmonic spectrum, by frozen waves, found no imaginary mode at its own wavevectors."]}, "run_times": {"this_property": ["Drawing of randomly displaced supercells: 2 s on 4 vCPUs (AMD EPYC).", "r²SCAN single point, 76 runs: from 8 s (54 atoms, 2×2×2 k-mesh) to 23 s (90 atoms, 2×2×2 k-mesh) on 16 vCPUs (AMD EPYC), summing to 17 min.", "r²SCAN single point, 6 runs (54 atoms, 6 k-points): 24 to 30 s each on 4 vCPUs (AMD EPYC), summing to 2.8 min.", "r²SCAN DFPT permittivity and Born charges with their ground state (18 atoms, 75 k-points, further k-points of its own for the field's response): 22 s on 16 vCPUs (AMD EPYC).", "phono3py and FourPhonon, phonon Boltzmann transport with three-phonon scattering and randomly sampled four-phonon processes, after a fit of force constants to given forces (18 atoms, 405 three-phonon q-points): 4.8 min on 16 vCPUs (AMD EPYC).", "Together these used 6.0 vCPU-hours."]}}